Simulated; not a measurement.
{"material": "amorphous Ti₀.₆Al₀.₄O₁.₈ on SiGe", "family": "amorphous insulators on silicon, germanium and other cubic channels", "design": {"channel": "SiGe", "host": "Ti", "guest": "Al", "share": 0.4, "nitrogen": 0}, "what": "one periodic stack of amorphous Ti₀.₆Al₀.₄O₁.₈ and SiGe(001), with two interfaces", "formula": "Al18Ti27Ge44O97Si44", "method": "A stack is periodic, with two abrupt interfaces on SiGe(001), and has no native oxide, interlayer, hydrogen or fixed charge. The insulator has just enough extra anions to take the electrons of the faces' cut bonds. The channel is an unstrained, ordered cell of eight atoms, and not a random alloy. The insulator was melted and quenched between the faces by the learned potential PET-MAD, with every mass set to 25 u, under restraints that keep the channel whole, its back bonds free of anions, the anions apart and the film unpolarised. Then r²SCAN relaxed it for up to about eight steps at one k-point, with the channel's inner planes held, and lined up the two sides by the potentials at their atoms. The insulator's edges are medians over 6 cells of the glass alone, which PET-MAD quenched and r²SCAN relaxed. They are from PBE0 with 1/ε∞ of exact exchange, in one snapshot of PET-MAD's zero-point and 300 K vibrations. The channel's edges are HSE06's at r²SCAN's lattice, with the valence edge raised as spin–orbit coupling raises r²SCAN's. The code is our DFT code, but for the channel's lattice and spin–orbit shift and the glass's ε∞, which are VASP's.", "check_against_measurements": {"summary": "This method failed its check, against internal photoemission from one group on 12 channels and photoemission from seven groups on silicon. Between channels, a change in the insulator's conduction edge over the channel's valence edge was 0.68 eV off (root mean square), where 0.5 was allowed and predicting no change gives 0.70. A change of insulator was 0.69 eV off for electrons, against 0.64, and 0.87 for holes, against 0.92. Without silica, both were about twice as far off as predicting no change. Against internal photoemission, the conduction edges of insulators other than silica lay 0.5 eV too low on silicon, on average, and 0.5 eV too high on germanium. Barriers for holes were 0.7 eV too high on average, and Al₂O₃'s and HfO₂'s on silicon 0.9 to 2.3 eV too high. Nine of the alloy channels weren't compared, SiGe among them. The channel's gap, which the barrier for electrons subtracts, is unchecked, as are the density, the permittivity and the bonds.", "properties": {}}, "caveats": ["The potential feels no long-range field, and it sets where the ions near the interface end up, and so the interface's dipole. Melting eight pairs again in r²SCAN moved their mean barriers by up to 0.7 eV, and the standard errors leave that out.", "A stack has a gap if r²SCAN gives it over 0.3 eV at its one k-point. The others are averaged in, and the mean is unsound if they are the majority.", "By our own rule, a cell is partly crystallised if its cations' strongest Bragg peak is over half a perfect crystal's. Glassy ones have 0.15 to 0.4 of it, and some lie between.", "The hybrid's gaps of these glasses can miss those of real films by about 2 eV either way. Silica's is 9.9 eV against a measured 8.9 (Afanas'ev and Stesmans, 2000)."], "this_stack": {"electron_barrier_ev": 0.877, "hole_barrier_ev": 3.588, "r2scan_gap_at_one_k_point_ev": 0.673}, "mean_of_all_stacks": {"electron_barrier_ev": 0.784, "hole_barrier_ev": 3.682, "percent_with_a_gap": 80.0}, "partly_crystallised": false, "strongest_bragg_peak_of_the_cations": 0.19, "mean_atom_of_the_channel_faces": {"bonds_to_insulator_anions": 2.0, "bonds_to_insulator_cations": 0.0, "bonds_along_the_face": 0.0, "share_with_under_four_bonds": 0.0}, "largest_force_left_ev_angstrom": 0.093, "quench_ps": 14.4, "structure_from_learned_potential": {"lattice_angstrom": [[11.106, 0.0, 0.0], [0.0, 11.106, 0.0], [0.0, 0.0, 30.588]], "sites_fractional": [["Si", 0.0362, 0.0172, 0.4594], ["Ge", 0.2454, 0.2294, 0.4482], ["Si", 0.0206, 0.5292, 0.458], ["Ge", 0.2261, 0.7426, 0.4566], ["Si", 0.5195, 0.0205, 0.4467], ["Ge", 0.7358, 0.214, 0.4547], ["Si", 0.537, 0.5183, 0.4597], ["Ge", 0.7388, 0.7419, 0.453], ["Si", 0.1207, 0.3823, 0.4124], ["Ge", 0.3861, 0.1267, 0.4013], ["Si", 0.1206, 0.8786, 0.4086], ["Ge", 0.3849, 0.6241, 0.4158], ["Si", 0.6269, 0.3733, 0.4122], ["Ge", 0.8887, 0.1137, 0.4111], ["Si", 0.6249, 0.8777, 0.4062], ["Ge", 0.8877, 0.6298, 0.4091], ["Si", 0.0035, 0.2519, 0.3656], ["Ge", 0.2481, 0.9991, 0.3623], ["Si", 0.0043, 0.7535, 0.3627], ["Ge", 0.2509, 0.5033, 0.3665], ["Si", 0.5096, 0.2577, 0.362], ["Ge", 0.7532, 0.0011, 0.3631], ["Si", 0.5009, 0.7483, 0.3647], ["Ge", 0.7514, 0.5014, 0.3656], ["Si", 0.1223, 0.125, 0.3177], ["Ge", 0.3778, 0.375, 0.3177], ["Si", 0.1223, 0.625, 0.3177], ["Ge", 0.3778, 0.875, 0.3177], ["Si", 0.6223, 0.125, 0.3177], ["Ge", 0.8778, 0.375, 0.3177], ["Si", 0.6223, 0.625, 0.3177], ["Ge", 0.8778, 0.875, 0.3177], ["Si", 0.0027, 0.0, 0.2723], ["Ge", 0.2472, 0.25, 0.2723], ["Si", 0.0027, 0.5, 0.2723], ["Ge", 0.2472, 0.75, 0.2723], ["Si", 0.5027, 0.0, 0.2723], ["Ge", 0.7472, 0.25, 0.2723], ["Si", 0.5027, 0.5, 0.2723], ["Ge", 0.7472, 0.75, 0.2723], ["Si", 0.1223, 0.375, 0.2269], ["Ge", 0.3778, 0.125, 0.2269], ["Si", 0.1223, 0.875, 0.2269], ["Ge", 0.3778, 0.625, 0.2269], ["Si", 0.6223, 0.375, 0.2269], ["Ge", 0.8778, 0.125, 0.2269], ["Si", 0.6223, 0.875, 0.2269], ["Ge", 0.8778, 0.625, 0.2269], ["Si", 0.0027, 0.25, 0.1815], ["Ge", 0.2472, 0.0, 0.1815], ["Si", 0.0027, 0.75, 0.1815], ["Ge", 0.2472, 0.5, 0.1815], ["Si", 0.5027, 0.25, 0.1815], ["Ge", 0.7472, 0.0, 0.1815], ["Si", 0.5027, 0.75, 0.1815], ["Ge", 0.7472, 0.5, 0.1815], ["Si", 0.1223, 0.125, 0.1362], ["Ge", 0.3778, 0.375, 0.1362], ["Si", 0.1223, 0.625, 0.1362], ["Ge", 0.3778, 0.875, 0.1362], ["Si", 0.6223, 0.125, 0.1362], ["Ge", 0.8778, 0.375, 0.1362], ["Si", 0.6223, 0.625, 0.1362], ["Ge", 0.8778, 0.875, 0.1362], ["Si", 0.0002, 0.0032, 0.0936], ["Ge", 0.2539, 0.2433, 0.091], ["Si", 0.0067, 0.499, 0.0896], ["Ge", 0.2475, 0.7477, 0.0887], ["Si", 0.5033, 0.0014, 0.0882], ["Ge", 0.7447, 0.2508, 0.0896], ["Si", 0.498, 0.5049, 0.0903], ["Ge", 0.7488, 0.7506, 0.0885], ["Si", 0.1313, 0.3692, 0.0473], ["Ge", 0.3812, 0.1253, 0.0411], ["Si", 0.1188, 0.8833, 0.0491], ["Ge", 0.3759, 0.6244, 0.0403], ["Si", 0.6153, 0.3775, 0.0459], ["Ge", 0.8816, 0.1258, 0.0471], ["Si", 0.6225, 0.8794, 0.0414], ["Ge", 0.8891, 0.628, 0.0434], ["Si", 0.0252, 0.2302, 0.0052], ["Ge", 0.2239, 0.0152, 0.9983], ["Si", 0.9872, 0.7848, 0.0021], ["Ge", 0.2665, 0.4671, 0.995], ["Si", 0.4874, 0.2701, 0.9973], ["Ge", 0.7755, 0.9911, 0.9963], ["Si", 0.5222, 0.7328, 0.9978], ["Ge", 0.7328, 0.5199, 0.0026], ["Ti", 0.3982, 0.5313, 0.7265], ["Ti", 0.0508, 0.1939, 0.7058], ["O", 0.6975, 0.8371, 0.8993], ["O", 0.2506, 0.08, 0.7944], ["Al", 0.6397, 0.6102, 0.8279], ["Ti", 0.9768, 0.6847, 0.6131], ["O", 0.0532, 0.5177, 0.8215], ["O", 0.4153, 0.5353, 0.5879], ["O", 0.7551, 0.9975, 0.6629], ["Ti", 0.7034, 0.0193, 0.6051], ["O", 0.0084, 0.8153, 0.6644], ["O", 0.5087, 0.4694, 0.508], ["O", 0.6345, 0.8867, 0.5805], ["O", 0.1829, 0.8621, 0.7091], ["O", 0.5377, 0.9898, 0.799], ["O", 0.7128, 0.7536, 0.6905], ["Ti", 0.6381, 0.4148, 0.6903], ["Ti", 0.4689, 0.6909, 0.5838], ["O", 0.0069, 0.1708, 0.571], ["O", 0.7935, 0.4866, 0.6849], ["O", 0.1858, 0.4241, 0.6004], ["O", 0.1454, 0.6888, 0.7576], ["O", 0.3488, 0.1536, 0.8908], ["Ti", 0.1405, 0.5119, 0.8888], ["Al", 0.6644, 0.4508, 0.8953], ["O", 0.4315, 0.951, 0.4786], ["Al", 0.8721, 0.479, 0.5479], ["Ti", 0.8089, 0.2597, 0.7642], ["O", 0.3122, 0.8496, 0.7929], ["O", 0.3298, 0.2423, 0.497], ["O", 0.5764, 0.2009, 0.9644], ["O", 0.4868, 0.7792, 0.6393], ["O", 0.9781, 0.4361, 0.8923], ["Ti", 0.3577, 0.1863, 0.5512], ["Ti", 0.5935, 0.0585, 0.712], ["O", 0.626, 0.633, 0.9907], ["O", 0.6177, 0.0923, 0.8768], ["O", 0.4023, 0.0192, 0.562], ["O", 0.8938, 0.2818, 0.7113], ["O", 0.408, 0.7096, 0.7256], ["O", 0.5365, 0.5058, 0.8042], ["Ti", 0.3247, 0.4307, 0.6258], ["Ti", 0.7354, 0.7488, 0.5648], ["Ti", 0.5543, 0.3614, 0.7841], ["Ti", 0.3861, 0.3011, 0.8697], ["O", 0.7378, 0.0807, 0.7559], ["O", 0.3175, 0.5184, 0.6758], ["O", 0.2273, 0.2089, 0.58], ["O", 0.841, 0.0334, 0.5721], ["Al", 0.3195, 0.9985, 0.8964], ["O", 0.0043, 0.9652, 0.5071], ["O", 0.2412, 0.8248, 0.5092], ["Al", 0.1299, 0.533, 0.7718], ["Ti", 0.3261, 0.1851, 0.762], ["O", 0.0494, 0.4602, 0.7298], ["O", 0.479, 0.7473, 0.5292], ["O", 0.8861, 0.8995, 0.7297], ["Ti", 0.5723, 0.4417, 0.5635], ["O", 0.4837, 0.3825, 0.7283], ["O", 0.1442, 0.6796, 0.8831], ["O", 0.9468, 0.3032, 0.9706], ["O", 0.5807, 0.5806, 0.7037], ["Ti", 0.0304, 0.7941, 0.7314], ["O", 0.728, 0.6517, 0.7809], ["O", 0.7046, 0.3931, 0.7504], ["O", 0.726, 0.4115, 0.5499], ["O", 0.9365, 0.3652, 0.5802], ["O", 0.538, 0.0599, 0.6385], ["Ti", 0.1069, 0.8249, 0.9073], ["Al", 0.3928, 0.8813, 0.5268], ["O", 0.6964, 0.1887, 0.5957], ["O", 0.1167, 0.1325, 0.9836], ["O", 0.286, 0.5051, 0.7662], ["O", 0.1055, 0.6882, 0.5795], ["Al", 0.5426, 0.7497, 0.6936], ["O", 0.5515, 0.9075, 0.7106], ["O", 0.1013, 0.9297, 0.5925], ["Al", 0.0878, 0.295, 0.5968], ["O", 0.2614, 0.4137, 0.8709], ["O", 0.3848, 0.3613, 0.977], ["O", 0.2476, 0.9484, 0.9459], ["O", 0.4788, 0.7766, 0.9506], ["O", 0.9604, 0.8784, 0.8956], ["O", 0.5478, 0.7473, 0.8306], ["O", 0.8133, 0.9989, 0.8353], ["Al", 0.9981, 0.0171, 0.5613], ["O", 0.5291, 0.3609, 0.8871], ["O", 0.8385, 0.8059, 0.6126], ["O", 0.6167, 0.1107, 0.4699], ["Al", 0.1871, 0.9438, 0.81], ["Ti", 0.5423, 0.2407, 0.632], ["Al", 0.8759, 0.3747, 0.9295], ["Ti", 0.6555, 0.0779, 0.8209], ["O", 0.1213, 0.6274, 0.4737], ["O", 0.4883, 0.2892, 0.5688], ["O", 0.0528, 0.3012, 0.6558], ["O", 0.7567, 0.2985, 0.9039], ["O", 0.7622, 0.5028, 0.8499], ["O", 0.3905, 0.2836, 0.6454], ["O", 0.9961, 0.5565, 0.6453], ["O", 0.0774, 0.7565, 0.9624], ["Ti", 0.839, 0.2248, 0.5635], ["Ti", 0.7631, 0.6207, 0.7268], ["O", 0.9209, 0.6706, 0.7258], ["O", 0.7678, 0.7816, 0.5085], ["O", 0.6277, 0.6263, 0.5785], ["O", 0.5957, 0.4084, 0.6305], ["O", 0.431, 0.8966, 0.8765], ["Ti", 0.8977, 0.9983, 0.7787], ["Ti", 0.4193, 0.9397, 0.6213], ["O", 0.1906, 0.9392, 0.8669], ["O", 0.9428, 0.477, 0.4973], ["O", 0.3318, 0.8171, 0.5838], ["O", 0.1365, 0.1209, 0.466], ["Al", 0.6734, 0.172, 0.9207], ["Al", 0.1347, 0.934, 0.6564], ["Ti", 0.5565, 0.7665, 0.8955], ["O", 0.1998, 0.23, 0.7282], ["O", 0.4068, 0.2789, 0.8071], ["Al", 0.4545, 0.8702, 0.8197], ["O", 0.8932, 0.3254, 0.8056], ["O", 0.8758, 0.8683, 0.9858], ["O", 0.0549, 0.06, 0.6755], ["O", 0.8111, 0.2244, 0.5064], ["Al", 0.182, 0.8139, 0.5638], ["O", 0.7752, 0.0479, 0.939], ["O", 0.6442, 0.6151, 0.4626], ["Al", 0.8149, 0.9399, 0.8926], ["Ti", 0.963, 0.4306, 0.6835], ["O", 0.6301, 0.2384, 0.6846], ["O", 0.7645, 0.4832, 0.9464], ["Al", 0.9132, 0.4537, 0.8379], ["O", 0.1844, 0.5017, 0.947], ["Al", 0.2763, 0.7763, 0.7437], ["O", 0.5962, 0.6023, 0.8889], ["O", 0.4557, 0.1238, 0.7313], ["O", 0.6594, 0.241, 0.8064], ["Ti", 0.8319, 0.8576, 0.6725], ["O", 0.9702, 0.1301, 0.7634], ["O", 0.2906, 0.9757, 0.6482], ["O", 0.8662, 0.6241, 0.5698], ["O", 0.0455, 0.9015, 0.7864]]}, "structure_after_r2scan": {"lattice_angstrom": [[11.106, 0.0, 0.0], [0.0, 11.106, 0.0], [0.0, 0.0, 30.588]], "sites_fractional": [["Si", 0.0311, 0.016, 0.4578], ["Ge", 0.2391, 0.2273, 0.4468], ["Si", 0.0164, 0.5257, 0.4568], ["Ge", 0.2195, 0.7382, 0.4554], ["Si", 0.5158, 0.0175, 0.4467], ["Ge", 0.7293, 0.2136, 0.4536], ["Si", 0.5332, 0.5172, 0.4587], ["Ge", 0.7334, 0.7383, 0.4525], ["Si", 0.118, 0.3799, 0.412], ["Ge", 0.3822, 0.125, 0.4016], ["Si", 0.1176, 0.8761, 0.4084], ["Ge", 0.3816, 0.6245, 0.4163], ["Si", 0.6226, 0.3718, 0.412], ["Ge", 0.8838, 0.1149, 0.4111], ["Si", 0.6222, 0.8751, 0.4066], ["Ge", 0.8837, 0.6293, 0.4091], ["Si", 0.0013, 0.2503, 0.365], ["Ge", 0.2459, 0.9966, 0.3619], ["Si", 0.0017, 0.7519, 0.3621], ["Ge", 0.2491, 0.5019, 0.3663], ["Si", 0.5064, 0.255, 0.3616], ["Ge", 0.7509, 0.9988, 0.3629], ["Si", 0.4988, 0.747, 0.3644], ["Ge", 0.7486, 0.4992, 0.3652], ["Si", 0.1223, 0.125, 0.3177], ["Ge", 0.3778, 0.375, 0.3177], ["Si", 0.1223, 0.625, 0.3177], ["Ge", 0.3778, 0.875, 0.3177], ["Si", 0.6223, 0.125, 0.3177], ["Ge", 0.8778, 0.375, 0.3177], ["Si", 0.6223, 0.625, 0.3177], ["Ge", 0.8778, 0.875, 0.3177], ["Si", 0.0027, 0.0, 0.2723], ["Ge", 0.2472, 0.25, 0.2723], ["Si", 0.0027, 0.5, 0.2723], ["Ge", 0.2472, 0.75, 0.2723], ["Si", 0.5027, 0.0, 0.2723], ["Ge", 0.7472, 0.25, 0.2723], ["Si", 0.5027, 0.5, 0.2723], ["Ge", 0.7472, 0.75, 0.2723], ["Si", 0.1223, 0.375, 0.2269], ["Ge", 0.3778, 0.125, 0.2269], ["Si", 0.1223, 0.875, 0.2269], ["Ge", 0.3778, 0.625, 0.2269], ["Si", 0.6223, 0.375, 0.2269], ["Ge", 0.8778, 0.125, 0.2269], ["Si", 0.6223, 0.875, 0.2269], ["Ge", 0.8778, 0.625, 0.2269], ["Si", 0.0027, 0.25, 0.1815], ["Ge", 0.2472, 0.0, 0.1815], ["Si", 0.0027, 0.75, 0.1815], ["Ge", 0.2472, 0.5, 0.1815], ["Si", 0.5027, 0.25, 0.1815], ["Ge", 0.7472, 0.0, 0.1815], ["Si", 0.5027, 0.75, 0.1815], ["Ge", 0.7472, 0.5, 0.1815], ["Si", 0.1223, 0.125, 0.1362], ["Ge", 0.3778, 0.375, 0.1362], ["Si", 0.1223, 0.625, 0.1362], ["Ge", 0.3778, 0.875, 0.1362], ["Si", 0.6223, 0.125, 0.1362], ["Ge", 0.8778, 0.375, 0.1362], ["Si", 0.6223, 0.625, 0.1362], ["Ge", 0.8778, 0.875, 0.1362], ["Si", 0.9981, 0.0036, 0.0934], ["Ge", 0.2522, 0.2443, 0.0913], ["Si", 0.0047, 0.4999, 0.0898], ["Ge", 0.2463, 0.7483, 0.0892], ["Si", 0.5015, 0.0017, 0.0886], ["Ge", 0.7433, 0.2514, 0.0901], ["Si", 0.4965, 0.5051, 0.0902], ["Ge", 0.7485, 0.7503, 0.0884], ["Si", 0.1268, 0.3686, 0.0475], ["Ge", 0.3778, 0.1244, 0.0414], ["Si", 0.1164, 0.8819, 0.0492], ["Ge", 0.3718, 0.6239, 0.0401], ["Si", 0.6131, 0.3762, 0.046], ["Ge", 0.8773, 0.1258, 0.0467], ["Si", 0.6191, 0.878, 0.0416], ["Ge", 0.8864, 0.6254, 0.0422], ["Si", 0.021, 0.2304, 0.0054], ["Ge", 0.2188, 0.0161, 0.9996], ["Si", 0.9841, 0.784, 0.0026], ["Ge", 0.2625, 0.4642, 0.9962], ["Si", 0.483, 0.2698, 0.9984], ["Ge", 0.7721, 0.9867, 0.9971], ["Si", 0.5194, 0.731, 0.9987], ["Ge", 0.7272, 0.518, 0.0028], ["Ti", 0.3862, 0.5268, 0.7257], ["Ti", 0.036, 0.1878, 0.7055], ["O", 0.6843, 0.8293, 0.8983], ["O", 0.2354, 0.0712, 0.7938], ["Al", 0.6257, 0.6022, 0.8282], ["Ti", 0.9618, 0.6798, 0.6116], ["O", 0.0376, 0.5114, 0.8196], ["O", 0.4023, 0.5285, 0.5869], ["O", 0.7416, 0.9923, 0.662], ["Ti", 0.6921, 0.0137, 0.6038], ["O", 0.9946, 0.81, 0.6635], ["O", 0.4991, 0.4663, 0.5069], ["O", 0.6207, 0.8826, 0.5793], ["O", 0.1687, 0.8572, 0.7085], ["O", 0.5247, 0.9801, 0.7994], ["O", 0.7, 0.7492, 0.6898], ["Ti", 0.6235, 0.4079, 0.6899], ["Ti", 0.4539, 0.6857, 0.5835], ["O", 0.9947, 0.1648, 0.5726], ["O", 0.7789, 0.4807, 0.6857], ["O", 0.1693, 0.4242, 0.6023], ["O", 0.1323, 0.6832, 0.7564], ["O", 0.3367, 0.147, 0.8892], ["Ti", 0.1292, 0.5035, 0.8906], ["Al", 0.6533, 0.443, 0.8953], ["O", 0.4282, 0.9506, 0.4797], ["Al", 0.861, 0.4748, 0.5457], ["Ti", 0.7944, 0.2526, 0.7642], ["O", 0.2979, 0.8417, 0.793], ["O", 0.3234, 0.2411, 0.4961], ["O", 0.5688, 0.1994, 0.9644], ["O", 0.4732, 0.775, 0.6388], ["O", 0.9666, 0.4308, 0.892], ["Ti", 0.3464, 0.184, 0.5497], ["Ti", 0.5818, 0.0536, 0.7112], ["O", 0.6249, 0.6342, 0.9898], ["O", 0.6049, 0.0862, 0.8772], ["O", 0.3857, 0.0149, 0.5622], ["O", 0.8806, 0.2764, 0.7114], ["O", 0.3942, 0.7053, 0.7243], ["O", 0.5232, 0.4968, 0.8042], ["Ti", 0.3119, 0.4232, 0.6245], ["Ti", 0.7219, 0.7443, 0.5636], ["Ti", 0.5395, 0.3531, 0.7835], ["Ti", 0.3732, 0.2947, 0.8688], ["O", 0.7255, 0.0748, 0.7556], ["O", 0.3091, 0.5118, 0.6744], ["O", 0.2165, 0.2145, 0.5785], ["O", 0.8287, 0.0275, 0.5708], ["Al", 0.308, 0.9919, 0.8972], ["O", 0.9962, 0.9647, 0.5057], ["O", 0.2311, 0.8222, 0.5084], ["Al", 0.1169, 0.5278, 0.771], ["Ti", 0.3113, 0.1765, 0.7617], ["O", 0.0384, 0.455, 0.7283], ["O", 0.4643, 0.7427, 0.5293], ["O", 0.8739, 0.895, 0.7291], ["Ti", 0.5605, 0.4393, 0.5622], ["O", 0.4719, 0.3784, 0.727], ["O", 0.131, 0.6702, 0.882], ["O", 0.9416, 0.3005, 0.9702], ["O", 0.5674, 0.5768, 0.7034], ["Ti", 0.0176, 0.7898, 0.7311], ["O", 0.711, 0.6438, 0.7803], ["O", 0.6895, 0.383, 0.7501], ["O", 0.7143, 0.4086, 0.5489], ["O", 0.9253, 0.3617, 0.5785], ["O", 0.5238, 0.0545, 0.6379], ["Ti", 0.0924, 0.8145, 0.9061], ["Al", 0.3809, 0.8789, 0.5261], ["O", 0.6826, 0.1825, 0.5942], ["O", 0.1136, 0.1337, 0.9839], ["O", 0.2733, 0.5002, 0.7653], ["O", 0.092, 0.6835, 0.5787], ["Al", 0.5298, 0.7448, 0.6928], ["O", 0.5404, 0.9024, 0.7103], ["O", 0.0876, 0.9239, 0.5917], ["Al", 0.074, 0.2926, 0.5963], ["O", 0.2476, 0.4056, 0.8703], ["O", 0.3802, 0.36, 0.9775], ["O", 0.2436, 0.9489, 0.9475], ["O", 0.471, 0.7717, 0.9512], ["O", 0.9459, 0.8669, 0.8942], ["O", 0.5325, 0.7377, 0.8304], ["O", 0.7999, 0.9921, 0.8353], ["Al", 0.986, 0.0127, 0.5599], ["O", 0.5166, 0.3542, 0.8857], ["O", 0.8237, 0.8004, 0.6118], ["O", 0.6121, 0.1098, 0.4695], ["Al", 0.1734, 0.9353, 0.8107], ["Ti", 0.5292, 0.2341, 0.631], ["Al", 0.8651, 0.3682, 0.9297], ["Ti", 0.6415, 0.0695, 0.8215], ["O", 0.1179, 0.6224, 0.4734], ["O", 0.4759, 0.2851, 0.5686], ["O", 0.0372, 0.2948, 0.6552], ["O", 0.7469, 0.2911, 0.9035], ["O", 0.7494, 0.4961, 0.8495], ["O", 0.3783, 0.2764, 0.6449], ["O", 0.9776, 0.5521, 0.6445], ["O", 0.0704, 0.7522, 0.9617], ["Ti", 0.8277, 0.2205, 0.5628], ["Ti", 0.7494, 0.6157, 0.7263], ["O", 0.9063, 0.6673, 0.7254], ["O", 0.7585, 0.7826, 0.5084], ["O", 0.6133, 0.6212, 0.5775], ["O", 0.5838, 0.4027, 0.6303], ["O", 0.4174, 0.8883, 0.8766], ["Ti", 0.8844, 0.9923, 0.7784], ["Ti", 0.4034, 0.9355, 0.6207], ["O", 0.1784, 0.9315, 0.8677], ["O", 0.9362, 0.4756, 0.4962], ["O", 0.3172, 0.8116, 0.5839], ["O", 0.1328, 0.1182, 0.466], ["Al", 0.6637, 0.1651, 0.9211], ["Al", 0.1192, 0.9292, 0.6556], ["Ti", 0.5431, 0.7584, 0.8959], ["O", 0.1861, 0.2232, 0.7274], ["O", 0.391, 0.272, 0.8059], ["Al", 0.4405, 0.8609, 0.8202], ["O", 0.8781, 0.3177, 0.8059], ["O", 0.8732, 0.8665, 0.9853], ["O", 0.0377, 0.0538, 0.675], ["O", 0.806, 0.2225, 0.5059], ["Al", 0.1687, 0.8088, 0.5624], ["O", 0.7654, 0.0401, 0.9385], ["O", 0.6437, 0.6096, 0.4651], ["Al", 0.8016, 0.932, 0.8924], ["Ti", 0.9492, 0.425, 0.6829], ["O", 0.6182, 0.2318, 0.6838], ["O", 0.7535, 0.4762, 0.9461], ["Al", 0.9011, 0.4477, 0.8377], ["O", 0.1775, 0.4968, 0.9476], ["Al", 0.263, 0.7712, 0.7431], ["O", 0.5834, 0.5941, 0.8888], ["O", 0.4443, 0.1192, 0.7317], ["O", 0.6432, 0.2323, 0.8062], ["Ti", 0.819, 0.8523, 0.6717], ["O", 0.9583, 0.1233, 0.7635], ["O", 0.2748, 0.9728, 0.6478], ["O", 0.8522, 0.6194, 0.5683], ["O", 0.0322, 0.894, 0.7866]]}, "definitions": "The barrier for holes is the channel's valence edge less the insulator's, and that for electrons is the insulator's conduction edge less the channel's. By our own rule, the glass's valence edge passes over one filled level for every 20 anions, which in oxides usually puts it 0.2 to 0.7 eV under the highest, and with nitrogen can put it further. Its conduction edge passes over up to as many empty levels that are spread over fewer than ten atoms.", "run_times": ["r²SCAN and HSE06 on the channel's crystal in our DFT code (8 atoms): 40 s on 16 vCPUs (AMD EPYC).", "melt, quench and vibrations of the glass with PET-MAD, 6 runs (112 atoms): 2,667 to 2,996 s each on 4 vCPUs (AMD EPYC).", "r²SCAN relaxation of the glass in our DFT code, 6 runs (112 atoms): 187 to 575 s each on 16 vCPUs (AMD EPYC, Intel Xeon).", "levels of the glass in our DFT code, once with HSE06 and twice with dielectric-dependent PBE0, 6 runs (112 atoms): 313 to 1,207 s each on 16 vCPUs (AMD EPYC, Intel Xeon).", "melt and quench of the insulator on the channel with PET-MAD, 10 runs (230 atoms): 1,176 to 1,997 s each on 16 vCPUs (AMD EPYC).", "r²SCAN relaxation of the stack in our DFT code, 10 runs (230 atoms): 217 to 369 s each on 16 vCPUs (AMD EPYC, Intel Xeon)."]}